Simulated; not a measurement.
{"formula": "Ac2GeTe", "space_group": "R-3m", "property": "electric field gradients and quadrupole couplings", "method": {"name": "r²SCAN+rVV10", "program": "dft", "known_error": "In our tests on 74 crystals, 83 quadrupole couplings of various elements lay typically 10% from the measured ones, and within 25% four times in five, though small ones can be far off."}, "notes": ["The gradients are for atoms at rest. Vzz is the tensor's principal value of largest size. A coupling is the size of eQVzz/h, for the isotope's tabulated quadrupole moment Q (Stone, IAEA, INDC(NDS)-0833, 2021).", "Spin–orbit coupling is left out, which can move the gradients at and beside Te. In our tests it moved some heavy elements' by next to nothing, and Bi's in Bi₂Se₃ by over half.", "We haven't compared a gradient at Ac with measurement, so the known error doesn't cover it."], "caution": "Some of these results are doubtful; see the notes after them.", "structure": {"cell": {"a": 4.657, "c": 23.304}, "sites": [["Ac", "6c", 0, 0, 0.2592], ["Ge", "3a", 0, 0, 0], ["Te", "3b", 0, 0, 0.5]], "relaxed_in": "r²SCAN+rVV10", "starting_structure": "a calculated one from the Alexandria database"}, "values": {"sites": {"Ac": {"Vzz_1e21_V_per_m2": 2.49, "asymmetry": 0.0}, "Ge": {"Vzz_1e21_V_per_m2": 1.54, "asymmetry": 0.0, "Vzz_axis": "along c", "isotope": "73Ge", "quadrupole_coupling_size_MHz": 7.28, "highest_NQR_line_MHz": 1.21}, "Te": {"Vzz_1e21_V_per_m2": -1.01, "asymmetry": 0.0}}}, "ground_state": {"method": "r²SCAN+rVV10", "program": "dft", "energy_above_hull_meV_per_atom": 0, "magnetic_order": "none"}, "notes_on_the_results": {"notes": ["By Löwdin's projections, Ge's p orbital along the axis of Vzz holds 1.08 electrons, and the two across it 1.07 each on average. These counts move charge from anions to cations, so they compare only between sites with like neighbours, and to about 0.03 electron. In our tests an imbalance of under 0.2 electron followed the gradient poorly.", "At Ac and Te, a coarser mesh of k-points may change the gradient by up to a quarter, or by 0.04 × 10²¹ V/m² where it is small.", "The remaining notes are on the crystal's structure and ground state.", "The ground state's bands, in r²SCAN+rVV10, touch or overlap only slightly, and that functional can close a real gap."]}, "run_times": {"this_property": ["r²SCAN+rVV10 single point with electric field gradients, 2 runs (4 atoms): 25 s (2,916 k-points) and 43 s (6,912 k-points) on 16 vCPUs (Intel Xeon).", "r²SCAN+rVV10 single point (4 atoms, 1,372 k-points): 87 s on 4 vCPUs (Intel Xeon).", "Together these used 24 vCPU-minutes."]}}